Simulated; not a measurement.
{"series": "X–H + H₂O → X–OH + H₂ (X is the site's own atom), at the dangling bond that H123 leaves in a stack of SiO₂ on Si(110), and in stacks of the same bonding, by the channel's share of Ge", "what_changes": "the channel's share of Ge", "about": "These values are gathered from the members' own records, and the series may have further members that aren't given here. A pair of members is compared in the methods that have both. The methods disagree on it if two put it in opposite orders, each by more than any stated margin, and it's otherwise too close to tell if one is within that margin. Signs are counted likewise. A percentage is null where the mean size is within the margin. Agreement between methods doesn't show that they're right.", "quantities": [{"quantity": "the barrier from the start, in eV", "methods_and_checks": ["Plane-wave PAW DFT, with waves that fade out about a cutoff of 510 eV and end at 561, the one k-point (¼, ¼, ¼) and 0.01 eV of Gaussian smearing. A learned potential proposed each route, and r²SCAN and HSE06 each relaxed its ends and its elastic band, unless a member's note says otherwise. The other hybrids are single points on HSE06's path, and the other functionals on r²SCAN's. Each member has its own lowest route, so the partner atoms can differ, as well as what the series changes. A route has a start and an end. Each is this route's own local minimum, with the reactants or the products side by side, and their lowest form can lie well under it. Against 10 measured activation energies of H₂'s reaction with dangling bonds and of the H's loss, with zero-point terms, HSE06 was 0.35 eV off on average (16% of their size). That missed our marks, but beat predicting no change between like cases. The others' mean misses were: HISS 0.36 eV (17%), r²SCAN 0.39 eV (18%). At the Si and Ge of a channel, its barriers counted from H₂ in the gas were on average 0.33 eV too low (21%), and its energies to free an H atom 0.48 eV too high (18%). Some of the measured barriers count from H₂ dissolved in the oxide, which could move that first error by 0.1 eV (6%) either way. Those are all in Si, SiGe, SiC or SiO₂, and no other material's, passivant's or step's energy was checked."], "members": [{"member": "0%: a dangling bond on Si, backed by two O and one Si, with Si", "note": "In r²SCAN another route's end, with the products placed otherwise, lies 0.54 eV under this one's, so the barrier from there is that much higher.", "HSE06": 1.74, "HISS": 1.89, "r²SCAN": 1.66, "r²SCAN+rVV10": 1.65, "RPBE": 1.67}, {"member": "25%: a dangling bond on Si, backed by two O and one Si, with Si₀.₇₅Ge₀.₂₅", "note": "In r²SCAN another route's end, with the products placed otherwise, lies 0.55 eV under this one's, so the barrier from there is that much higher.", "HSE06": 1.73, "HISS": 1.88, "r²SCAN": 1.65, "r²SCAN+rVV10": 1.65, "RPBE": 1.66}], "agreement": {"margin": 0.05, "all methods": {"on_each_member's_sign": {"agree": 2, "disagree": 0}, "on_each_pair's_order": {"agree": 0, "disagree": 0, "too_close_to_tell": 1}}, "HISS against HSE06": {"on_each_member's_sign": {"agree": 2, "disagree": 0}, "on_each_pair's_order": {"agree": 0, "disagree": 0, "too_close_to_tell": 1}, "mean_difference": 0.15, "mean_absolute_difference_as_percent_of_the_mean_size": 8.6, "mean_absolute_difference_in_changes_between_members_as_percent_of_their_mean_size": null}, "r²SCAN against HSE06": {"on_each_member's_sign": {"agree": 2, "disagree": 0}, "on_each_pair's_order": {"agree": 0, "disagree": 0, "too_close_to_tell": 1}, "mean_difference": -0.08, "mean_absolute_difference_as_percent_of_the_mean_size": 4.6, "mean_absolute_difference_in_changes_between_members_as_percent_of_their_mean_size": null}, "r²SCAN+rVV10 against HSE06": {"on_each_member's_sign": {"agree": 2, "disagree": 0}, "on_each_pair's_order": {"agree": 0, "disagree": 0, "too_close_to_tell": 1}, "mean_difference": -0.085, "mean_absolute_difference_as_percent_of_the_mean_size": 4.9, "mean_absolute_difference_in_changes_between_members_as_percent_of_their_mean_size": null}, "RPBE against HSE06": {"on_each_member's_sign": {"agree": 2, "disagree": 0}, "on_each_pair's_order": {"agree": 0, "disagree": 0, "too_close_to_tell": 1}, "mean_difference": -0.07, "mean_absolute_difference_as_percent_of_the_mean_size": 4.0, "mean_absolute_difference_in_changes_between_members_as_percent_of_their_mean_size": null}}}, {"quantity": "the reverse barrier, in eV", "methods_and_checks": ["Plane-wave PAW DFT, with waves that fade out about a cutoff of 510 eV and end at 561, the one k-point (¼, ¼, ¼) and 0.01 eV of Gaussian smearing. A learned potential proposed each route, and r²SCAN and HSE06 each relaxed its ends and its elastic band, unless a member's note says otherwise. The other hybrids are single points on HSE06's path, and the other functionals on r²SCAN's. Each member has its own lowest route, so the partner atoms can differ, as well as what the series changes. A route has a start and an end. Each is this route's own local minimum, with the reactants or the products side by side, and their lowest form can lie well under it. Against 10 measured activation energies of H₂'s reaction with dangling bonds and of the H's loss, with zero-point terms, HSE06 was 0.35 eV off on average (16% of their size). That missed our marks, but beat predicting no change between like cases. The others' mean misses were: HISS 0.36 eV (17%), r²SCAN 0.39 eV (18%). At the Si and Ge of a channel, its barriers counted from H₂ in the gas were on average 0.33 eV too low (21%), and its energies to free an H atom 0.48 eV too high (18%). Some of the measured barriers count from H₂ dissolved in the oxide, which could move that first error by 0.1 eV (6%) either way. Those are all in Si, SiGe, SiC or SiO₂, and no other material's, passivant's or step's energy was checked."], "members": [{"member": "0%: a dangling bond on Si, backed by two O and one Si, with Si", "note": "In r²SCAN another route's end, with the products placed otherwise, lies 0.54 eV under this one's, so the barrier from there is that much higher.", "HSE06": 1.77, "HISS": 1.98, "r²SCAN": 1.75, "r²SCAN+rVV10": 1.74, "RPBE": 1.48}, {"member": "25%: a dangling bond on Si, backed by two O and one Si, with Si₀.₇₅Ge₀.₂₅", "note": "In r²SCAN another route's end, with the products placed otherwise, lies 0.55 eV under this one's, so the barrier from there is that much higher.", "HSE06": 1.75, "HISS": 1.97, "r²SCAN": 1.73, "r²SCAN+rVV10": 1.72, "RPBE": 1.44}], "agreement": {"margin": 0.05, "all methods": {"on_each_member's_sign": {"agree": 2, "disagree": 0}, "on_each_pair's_order": {"agree": 0, "disagree": 0, "too_close_to_tell": 1}}, "HISS against HSE06": {"on_each_member's_sign": {"agree": 2, "disagree": 0}, "on_each_pair's_order": {"agree": 0, "disagree": 0, "too_close_to_tell": 1}, "mean_difference": 0.215, "mean_absolute_difference_as_percent_of_the_mean_size": 12.2, "mean_absolute_difference_in_changes_between_members_as_percent_of_their_mean_size": null}, "r²SCAN against HSE06": {"on_each_member's_sign": {"agree": 2, "disagree": 0}, "on_each_pair's_order": {"agree": 0, "disagree": 0, "too_close_to_tell": 1}, "mean_difference": -0.02, "mean_absolute_difference_as_percent_of_the_mean_size": 1.1, "mean_absolute_difference_in_changes_between_members_as_percent_of_their_mean_size": null}, "r²SCAN+rVV10 against HSE06": {"on_each_member's_sign": {"agree": 2, "disagree": 0}, "on_each_pair's_order": {"agree": 0, "disagree": 0, "too_close_to_tell": 1}, "mean_difference": -0.03, "mean_absolute_difference_as_percent_of_the_mean_size": 1.7, "mean_absolute_difference_in_changes_between_members_as_percent_of_their_mean_size": null}, "RPBE against HSE06": {"on_each_member's_sign": {"agree": 2, "disagree": 0}, "on_each_pair's_order": {"agree": 0, "disagree": 0, "too_close_to_tell": 1}, "mean_difference": -0.3, "mean_absolute_difference_as_percent_of_the_mean_size": 17.0, "mean_absolute_difference_in_changes_between_members_as_percent_of_their_mean_size": null}}}, {"quantity": "the reaction energy, in eV", "methods_and_checks": ["Plane-wave PAW DFT, with waves that fade out about a cutoff of 510 eV and end at 561, the one k-point (¼, ¼, ¼) and 0.01 eV of Gaussian smearing. A learned potential proposed each route, and r²SCAN and HSE06 each relaxed its ends and its elastic band, unless a member's note says otherwise. The other hybrids are single points on HSE06's path, and the other functionals on r²SCAN's. Each member has its own lowest route, so the partner atoms can differ, as well as what the series changes. A route has a start and an end. Each is this route's own local minimum, with the reactants or the products side by side, and their lowest form can lie well under it. Against 10 measured activation energies of H₂'s reaction with dangling bonds and of the H's loss, with zero-point terms, HSE06 was 0.35 eV off on average (16% of their size). That missed our marks, but beat predicting no change between like cases. The others' mean misses were: HISS 0.36 eV (17%), r²SCAN 0.39 eV (18%). At the Si and Ge of a channel, its barriers counted from H₂ in the gas were on average 0.33 eV too low (21%), and its energies to free an H atom 0.48 eV too high (18%). Some of the measured barriers count from H₂ dissolved in the oxide, which could move that first error by 0.1 eV (6%) either way. Those are all in Si, SiGe, SiC or SiO₂, and no other material's, passivant's or step's energy was checked."], "members": [{"member": "0%: a dangling bond on Si, backed by two O and one Si, with Si", "note": "In r²SCAN another route's end, with the products placed otherwise, lies 0.54 eV under this one's, so the barrier from there is that much higher.", "HSE06": -0.03, "HISS": -0.1, "r²SCAN": -0.09, "r²SCAN+rVV10": -0.09, "RPBE": 0.19}, {"member": "25%: a dangling bond on Si, backed by two O and one Si, with Si₀.₇₅Ge₀.₂₅", "note": "In r²SCAN another route's end, with the products placed otherwise, lies 0.55 eV under this one's, so the barrier from there is that much higher.", "HSE06": -0.02, "HISS": -0.1, "r²SCAN": -0.08, "r²SCAN+rVV10": -0.07, "RPBE": 0.22}], "agreement": {"margin": 0.05, "all methods": {"on_each_member's_sign": {"agree": 0, "disagree": 2}, "on_each_pair's_order": {"agree": 0, "disagree": 0, "too_close_to_tell": 1}}, "HISS against HSE06": {"on_each_member's_sign": {"agree": 0, "disagree": 0, "too_close_to_tell": 2}, "on_each_pair's_order": {"agree": 0, "disagree": 0, "too_close_to_tell": 1}, "mean_difference": -0.075, "mean_absolute_difference_as_percent_of_the_mean_size": null, "mean_absolute_difference_in_changes_between_members_as_percent_of_their_mean_size": null}, "r²SCAN against HSE06": {"on_each_member's_sign": {"agree": 0, "disagree": 0, "too_close_to_tell": 2}, "on_each_pair's_order": {"agree": 0, "disagree": 0, "too_close_to_tell": 1}, "mean_difference": -0.06, "mean_absolute_difference_as_percent_of_the_mean_size": null, "mean_absolute_difference_in_changes_between_members_as_percent_of_their_mean_size": null}, "r²SCAN+rVV10 against HSE06": {"on_each_member's_sign": {"agree": 0, "disagree": 0, "too_close_to_tell": 2}, "on_each_pair's_order": {"agree": 0, "disagree": 0, "too_close_to_tell": 1}, "mean_difference": -0.055, "mean_absolute_difference_as_percent_of_the_mean_size": null, "mean_absolute_difference_in_changes_between_members_as_percent_of_their_mean_size": null}, "RPBE against HSE06": {"on_each_member's_sign": {"agree": 0, "disagree": 0, "too_close_to_tell": 2}, "on_each_pair's_order": {"agree": 0, "disagree": 0, "too_close_to_tell": 1}, "mean_difference": 0.23, "mean_absolute_difference_as_percent_of_the_mean_size": null, "mean_absolute_difference_in_changes_between_members_as_percent_of_their_mean_size": null}}}, {"quantity": "the top's height over the separated reactants, with the site neutral, any molecule in the gas and any carrier at the band edge of the material that each member names, in eV", "methods_and_checks": ["Plane-wave PAW DFT, with waves that fade out about a cutoff of 510 eV and end at 561, the one k-point (¼, ¼, ¼) and 0.01 eV of Gaussian smearing. A learned potential proposed each route, and r²SCAN and HSE06 each relaxed its ends and its elastic band, unless a member's note says otherwise. The other hybrids are single points on HSE06's path, and the other functionals on r²SCAN's. Each member has its own lowest route, so the partner atoms can differ, as well as what the series changes. A route has a start and an end. Each is this route's own local minimum, with the reactants or the products side by side, and their lowest form can lie well under it. Against 10 measured activation energies of H₂'s reaction with dangling bonds and of the H's loss, with zero-point terms, HSE06 was 0.35 eV off on average (16% of their size). That missed our marks, but beat predicting no change between like cases. The others' mean misses were: HISS 0.36 eV (17%), r²SCAN 0.39 eV (18%). At the Si and Ge of a channel, its barriers counted from H₂ in the gas were on average 0.33 eV too low (21%), and its energies to free an H atom 0.48 eV too high (18%). Some of the measured barriers count from H₂ dissolved in the oxide, which could move that first error by 0.1 eV (6%) either way. Those are all in Si, SiGe, SiC or SiO₂, and no other material's, passivant's or step's energy was checked."], "members": [{"member": "0%: a dangling bond on Si, backed by two O and one Si, with Si", "note": "In r²SCAN another route's end, with the products placed otherwise, lies 0.54 eV under this one's, so the barrier from there is that much higher.", "HSE06": 1.51, "HISS": 1.6, "r²SCAN": 1.23, "r²SCAN+rVV10": 1.03, "RPBE": 1.86}, {"member": "25%: a dangling bond on Si, backed by two O and one Si, with Si₀.₇₅Ge₀.₂₅", "note": "In r²SCAN another route's end, with the products placed otherwise, lies 0.55 eV under this one's, so the barrier from there is that much higher.", "HSE06": 1.51, "HISS": 1.59, "r²SCAN": 1.23, "r²SCAN+rVV10": 1.03, "RPBE": 1.86}], "agreement": {"margin": 0.05, "all methods": {"on_each_member's_sign": {"agree": 2, "disagree": 0}, "on_each_pair's_order": {"agree": 0, "disagree": 0, "too_close_to_tell": 1}}, "HISS against HSE06": {"on_each_member's_sign": {"agree": 2, "disagree": 0}, "on_each_pair's_order": {"agree": 0, "disagree": 0, "too_close_to_tell": 1}, "mean_difference": 0.085, "mean_absolute_difference_as_percent_of_the_mean_size": 5.6, "mean_absolute_difference_in_changes_between_members_as_percent_of_their_mean_size": null}, "r²SCAN against HSE06": {"on_each_member's_sign": {"agree": 2, "disagree": 0}, "on_each_pair's_order": {"agree": 0, "disagree": 0, "too_close_to_tell": 1}, "mean_difference": -0.28, "mean_absolute_difference_as_percent_of_the_mean_size": 18.5, "mean_absolute_difference_in_changes_between_members_as_percent_of_their_mean_size": null}, "r²SCAN+rVV10 against HSE06": {"on_each_member's_sign": {"agree": 2, "disagree": 0}, "on_each_pair's_order": {"agree": 0, "disagree": 0, "too_close_to_tell": 1}, "mean_difference": -0.48, "mean_absolute_difference_as_percent_of_the_mean_size": 31.8, "mean_absolute_difference_in_changes_between_members_as_percent_of_their_mean_size": null}, "RPBE against HSE06": {"on_each_member's_sign": {"agree": 2, "disagree": 0}, "on_each_pair's_order": {"agree": 0, "disagree": 0, "too_close_to_tell": 1}, "mean_difference": 0.35, "mean_absolute_difference_as_percent_of_the_mean_size": 23.2, "mean_absolute_difference_in_changes_between_members_as_percent_of_their_mean_size": null}}}]}